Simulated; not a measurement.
{"material": "amorphous Si₉₂Ba₈ oxynitride with 66% N", "family": "silicate glasses and oxynitrides", "design": {"base": "Si", "second": "Ba", "second_percent": 8, "third": null, "third_percent": 0, "fourth": null, "fourth_percent": 0, "nitrogen": 66}, "nominal_atomic_percent": {"Ba": 3.27, "N": 38.99, "O": 20.09, "Si": 37.65}, "method": "The learned potential PET-MAD-S 1.6 cooled 6 melts of about 99 atoms (starting temperature 3900 to 4400 K) at 86 to 97 K/ps, with its pressure corrected to DFT's, to 45% of their starting temperature, and then to 300 K in a few ps. r²SCAN+rVV10 then relaxed each glass's atoms and volume at 0 K. Springs kept the hot anions from pairing. So fast a quench leaves more disorder than a real glass has, and the composition may really crystallise or unmix. VASP then calculated the cells in r²SCAN+rVV10 at one k-point, without spin. A cell counts as relaxed if no force is over 0.15 eV/Å. A learned potential proposes how the ions follow a strain or a field, and directions in which it slides are pinned. That can leave one cell's modulus a fifth too high. The moduli are Voigt's averages, an upper bound. Neighbours are counted within 1.32 times the cation's usual distance to its three nearest anions, and their means are over the cations. The mean bond length averages each kind of bond's median. The formation energy is from the elements' crystals and molecules, whose runs had their own cutoff and k-meshes, with no correction. The electrons' responses are plain r²SCAN's. The spectrum is of independent electrons on a finer mesh, with the empty bands raised by HSE06's shift. Tauc's line is fitted where α is 30,000 to 200,000 per cm, and no gap is given where it ends well below the cells' lowest transitions. The index is at 633 nm, from ε∞ in a finite field, with that spectrum's dispersion.", "check_against_measurements": {"summary": "Against measurements on dense films and bulk glasses of oxides and oxynitrides, this method's mean error, and its root-mean-square error in a change, were: density 1% low and 5% (45 cases); Young's modulus 18% low and 21% (29 cases); index 1% high and 3% (34 cases); dielectric constant κ 3% low and 37% (76 cases); Tauc gap 13% low and 23% (31 cases, and 1 with no value). Over amorphous materials of all sorts, they were 1% high and 2% for 50 bond lengths, and 1% high and 13% for 53 coordination numbers. No formation energy or thermal conductivity was compared.", "properties": {"density": {"bar": "met", "least_change_taken_as_resolved": "12%"}, "Young's modulus": {"bar": "missed, with an error in a change of 21% (23% among films), against a bar of 11% and 64% for predicting no change", "least_change_taken_as_resolved": "26%"}, "refractive index": {"bar": "missed, with an error in a change of 4.1% among films, against a bar of 3.5% and 19% for predicting no change", "least_change_taken_as_resolved": "7%"}, "dielectric constant κ": {"bar": "missed, with an error in a change of 37% (45% among films), against a bar of 15% and 90% for predicting no change", "least_change_taken_as_resolved": "45%"}, "Tauc gap": {"bar": "missed, with an error in a change of 23%, against a bar of 9% and 39% for predicting no change", "least_change_taken_as_resolved": "26%"}, "mean bond length": {"bar": "missed, with an error in a change of 2.7% among films, against a bar of 2% and 22% for predicting no change", "least_change_taken_as_resolved": "4%"}, "mean coordination number": {"bar": "missed, with an error in a change of 13% (15% among films), against a bar of 10% and 69% for predicting no change", "least_change_taken_as_resolved": "17%"}}}, "density_g_per_cm3": {"mean": 3.11, "standard_error": 0.066, "cells": 6}, "youngs_modulus_gpa": {"mean": 154.0, "standard_error": 11.153, "cells": 5}, "refractive_index": {"mean": 1.84, "standard_error": 0.019, "cells": 4}, "static_dielectric_constant": {"mean": 7.784, "standard_error": 0.335, "cells": 4}, "tauc_gap_ev": {"mean": 4.721, "standard_error": 0.134, "cells": 4}, "mean_coordination": {"mean": 4.332, "standard_error": 0.061, "cells": 6}, "mean_bond_length_angstrom": {"mean": 1.9, "standard_error": 0.015, "cells": 6}, "formation_energy_ev_per_atom": {"mean": -1.658, "standard_error": 0.01, "cells": 6}, "reuss_lower_bound_on_youngs_modulus_gpa": 146.394, "neighbours": {"Ba": {"N": {"number": 5.05, "median_distance_angstrom": 2.965}, "O": {"number": 2.9, "median_distance_angstrom": 2.969}}, "N": {"Ba": {"number": 0.435, "median_distance_angstrom": 2.965}, "Si": {"number": 2.836, "median_distance_angstrom": 1.736}}, "O": {"Ba": {"number": 0.483, "median_distance_angstrom": 2.969}, "Si": {"number": 2.0, "median_distance_angstrom": 1.644}}, "Si": {"N": {"number": 2.938, "median_distance_angstrom": 1.736}, "O": {"number": 1.071, "median_distance_angstrom": 1.644}}}, "spectrum": {"note": "Near and below the gap it includes the defect states that so fast a quench leaves.", "photon_energy_ev": [3.7, 4.2, 4.7, 5.2, 5.7, 6.2, 6.7, 7.2, 7.7], "epsilon_2": [0.0, 0.004, 0.027, 0.124, 0.362, 0.649, 1.126, 1.674, 2.182]}, "notes_on_the_results": {"remarks": ["Cell 1 gave no elastic constants. They came out unstable, which this method's noise can cause.", "HSE06's highest filled and lowest empty levels at Γ, which may be a defect's, lie 4.38, 3.99, 4.51, 4.26 eV apart in the cells. It puts the six levels on each side of the gap 0.92 eV further apart, on average, than r²SCAN does.", "Tauc's line is fitted to the cells' mean r²SCAN spectrum of independent electrons, raised by that much, where α is 30,000 to 200,000 cm⁻¹. α first reaches 10,000 cm⁻¹ at 5.05 eV and 100,000 cm⁻¹ at 6.25 eV.", "The cells' own indices are 1.823, 1.834, 1.893, 1.806, and those cells' mean density is 3.054 g/cm³."]}, "run_times": ["melt and quench on the learned potential PET-MAD-S 1.6 (with VASP's single points, to correct its pressure), 6 runs (98 to 102 atoms): 5,511 to 6,148 s each on 4 vCPUs (AMD EPYC).", "r²SCAN+rVV10 relaxation in VASP, 6 runs (98 to 102 atoms): 179 to 630 s each on 16 vCPUs (AMD EPYC, Intel Xeon).", "r²SCAN response to a field in VASP, 4 runs (98 to 102 atoms): 808 to 1,533 s each on 16 vCPUs (AMD EPYC, Intel Xeon).", "r²SCAN+rVV10 force constants in VASP, 4 runs (98 to 102 atoms): 393 to 874 s each on 16 vCPUs (AMD EPYC).", "r²SCAN+rVV10 elastic constants in VASP, with no result: 654 s on 16 vCPUs (Intel Xeon).", "HSE06 levels in VASP, 4 runs (98 to 102 atoms): 95 to 146 s each on 16 vCPUs (AMD EPYC, Intel Xeon).", "r²SCAN optical spectrum in VASP, 4 runs (98 to 102 atoms): 429 to 741 s each on 16 vCPUs (AMD EPYC, Intel Xeon).", "r²SCAN+rVV10 elastic constants in VASP, 5 runs (98 to 102 atoms): 693 to 1,028 s each on 16 vCPUs (AMD EPYC, Intel Xeon)."]}